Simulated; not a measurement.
{"formula": "MnN", "space_group": "F-43m", "property": "relaxed structure and formation energy", "method": {"name": "r²SCAN", "program": "dft", "known_error": "On magnetic metals in our tests, it missed measured formation enthalpies by 0.08 eV per atom and volumes by 2% on average. Its competing phases and elements may have used one too. Put on one zero, their energies agreed within 0.13 meV per atom in nine of ten, but about one magnetic run in fifty ended in another state."}, "notes": ["A learned potential took the relaxation's first steps, and DFT finished it. No distortion of lower symmetry was looked for, except any that an order of spins or orbitals brings, so the crystal may be unstable against one.", "The hull is built from a list of measured and predicted phases of these elements, in the same method. Most of those were relaxed by a learned potential and then loosely by DFT, which in a few left the potential's cell as it was.", "In our tests the cohesive energies of 22 transition metals missed by 0.4 eV per atom on average, and a compound carries its elements' errors in proportion.", "The states at the Fermi level are averaged over about 0.1 eV.", "The formation energy is relative to antiferromagnetic δ-Mn (lower in r²SCAN than its usual form) and N₂ molecules.", "The relaxed crystal is itself among the listed phases, one from the Materials Project.", "r²SCAN can give a metal moments that are too large, or that the real one lacks, and can choose the wrong order."], "structure": {"cell": {"a": 4.443}, "sites": [["Mn", "4a", 0, 0, 0], ["N", "4c", 0.25, 0.25, 0.25]], "relaxed_in": "r²SCAN", "before_relaxation": {"source": "a calculated one from the Materials Project", "space_group": "F-43m", "cell": {"a": 4.231}, "sites": [["Mn", "4a", 0, 0, 0], ["N", "4c", 0.25, 0.25, 0.25]]}}, "values": {"formation_energy_eV_per_atom": -0.438, "energy_above_hull_meV_per_atom": 149, "cohesive_energy_eV_per_atom": 4.45, "band_gap_eV": 0.0, "states_at_fermi_level_per_eV_per_atom": 0.69, "unenhanced_sommerfeld_coefficient_mJ_per_K2_per_mol_of_atoms": 1.64, "density_g_per_cm3": 5.22, "volume_Å3_per_atom": 10.97, "magnetic_order": "antiferromagnetic", "kind_of_order_is_decided_in_this_method": true, "net_moment_μB_per_formula_unit": 0.0, "dimensions_of_bonding": 3, "is_polar": false, "nearest_neighbours_Å": {"Mn–N": 1.92}, "neighbours": {"Mn": "4 N at 1.92 Å [MnN₄ tetrahedron]", "N": "4 Mn at 1.92 Å"}, "shortest_distances_of_other_pairs_Å": {"Mn–Mn": 3.14}, "lowest_mixture_of_other_formulas": [{"formula": "Mn3N2", "space_group": "I4/mmm", "share_of_atoms": 0.833, "formation_energy_eV_per_atom": -0.585, "structure_is_from": "the Materials Project"}, {"formula": "N2", "space_group": "Pa-3", "share_of_atoms": 0.167, "formation_energy_eV_per_atom": -0.016, "structure_is_from": "the Materials Project"}], "energy_above_that_mixture_meV_per_atom": 52}, "notes_on_the_results": {"notes": ["Through its 4 N, Mn shares corners with 12 Mn (Mn–N–Mn 109°).", "The crystal lies 149 meV per atom above another structure of this formula, one from the Materials Project in space group Fm-3m. That structure has a formation energy of −0.587 eV per atom and 9.2 Å³ per atom, and is listed with 2 atoms in its primitive cell. On its own mesh of k-points, that structure's gap is zero in r²SCAN (a full calculation may find another magnetic order, and a gap that differs by about 1 eV). The Materials Project or the COD lists a sample in that space group.", "In its magnetic order, a distortion shifts atoms by up to 0.01 Å, which is averaged out in the structure that is given. Before that averaging, Mn has 4 N (3 at 1.92 and 1 at 1.95 Å)."]}, "run_times": {"relaxation_and_ground_state": ["r²SCAN single point, 13 runs: from 2 s (2 atoms, 432 k-points, spin-polarised) to 37 s (8 atoms, 864 k-points, spin-polarised, light settings) on 4 vCPUs, summing to 2.5 min.", "r²SCAN relaxation, 7 runs (spin-polarised): from 8 s (2 atoms, 21×21×21 k-mesh, 5 steps) to 45 s (4 atoms, 5,324 k-points, 6 steps) on 4 vCPUs, summing to 2.3 min.", "r²SCAN single point with band energies (4 atoms, 5,324 k-points, bands at 522 k-points, spin-polarised): 33 s on 4 vCPUs (Intel Xeon 6975P-C).", "Together these used 21 vCPU-minutes."]}}